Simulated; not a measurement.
{"title": "HF turning OH into H₂O, with NH₃ as the proton's relay, on AlN(0001), with OH on three in four of the top Al atoms and H₂O on the rest", "sort": "an anion's removal by an acid", "process": "chemical etching, by neutral molecules or atoms in a vacuum, with no ions, light or solvent", "equation": "*Al + *OH + HF(g) + NH₃(g) → *Al–F + H₂O(g) + NH₃(g)", "notation": "A star marks an atom that is bound to the rest of the solid, a dot a dangling bond, and (g) one molecule or atom in the gas.", "surface": "AlN(0001), with OH on three in four of the top Al atoms and H₂O on the rest.", "molecules": ["HF, hydrogen fluoride", "NH₃, ammonia"], "series": [{"series": "A molecule parts over two of the surface's atoms (the etchant: HF; the surface: AlN(0001), with OH on three in four of the top Al atoms and H₂O on the rest; the atoms to which its halves are drawn: Al and OH)", "what_changes": "the proton's relay", "here": "NH₃"}, {"series": "A molecule parts over two of the surface's atoms (the etchant: HF; the proton's relay: NH₃; the atoms to which its halves are drawn: a cation and OH)", "what_changes": "the surface and its site", "here": "AlN(0001), with OH on three in four of the top Al atoms and H₂O on the rest; Al and OH"}], "method": {"slab": "The slab was cut from the bulk crystal, with 4 bilayers, and H on three in four of the back's N atoms, which fills its bands. The lowest 2 bilayers and those H are held. The top's arrangement is the lowest in DFT of several that annealing with the learned potential PET-MAD-S proposed. For this record DFT relaxed all but the 57 held atoms of the slab's 132 (Al₄₈N₄₈H₂₄O₁₂), in a periodic cell of 10.75 by 10.75 Å at 120° (1.00 nm²) that is 27.5 Å high. The cell's sides and the held atoms' places were set beforehand, with our DFT code, another plane-wave PAW code.", "dft": "Plane-wave PAW DFT in VASP 6.6.1, with a cutoff of 500 eV, the Γ point alone, Gaussian smearing of 0.01 eV and a dipole correction. Each gas is one molecule in a box, at the same cutoff. The PAW datasets are VASP's Al, F_GW_new, H_GW, N_GW_new and O_GW_new, whose projectors are applied in real space on slabs. Structures were converged on r²SCAN+rVV10's own forces, to 0.03 eV/Å unless a doubt says otherwise, by our optimiser, in which a learned potential only chooses the next point. Each energy is then a single point from a fresh start, with its total moment held at a whole number. Where a closed shell on a slab had orbitals that polarise easily, or a narrow gap, a start with opposed moments was tried too, and a triplet if that won, if the gap was narrow or, in r²SCAN+rVV10, if one atom had filled and empty levels close together. A molecule with a small gap was tried at other total moments. Other methods began from r²SCAN+rVV10's moments, and on a slab kept an open shell's total. The lowest state is given, and that search can miss a lower one. The values in HSE06-D3(BJ), rev-vdW-DF2 and RPBE are such single points on r²SCAN+rVV10's structures, and not those methods' own minima or saddles. RPBE has no dispersion term, so can put a state that dispersion binds, as it does a large adsorbed molecule, far too high. Short launches in RPBE start each run, seed its spins, and print the charges of r²SCAN+rVV10's orbitals, which they then hold still. Their energies and forces, of which VASP can warn, aren't used. HSE06's exact exchange is on VASP's coarser grid (PRECFOCK = Fast), which by an estimate puts about 1% of such cases off by 0.02 to 0.05 eV, or over 10% of a small value.", "search": "Paths were searched with the potential PET-MAD (PET-MAD-S 1.6, learned from r²SCAN without spin), with D3(BJ) added. From 6 choices of reacting atoms it relaxed 230 poses with the bonds half made, tried to climb from 46 of them to saddles, and drove the bonds from 16 other starts, and found 11 paths, repeats included. The choices were of these sorts: over two bonded atoms; over two atoms that aren't bonded. 5 of the lowest paths were then tried in DFT. The record gives one that runs downhill from the gas if there is one, and otherwise the lowest, preferring those without side reactions. Each saddle has a negative curvature in DFT, and was followed down on both sides. A lower path, or another reaction altogether, may exist. Any barrier between the gas and the path's start wasn't searched for in DFT. Beside those counts, a second search from 40 new starts, with another learned potential, offered DFT one further path. The lowest product was also sought by a second search, from new starts.", "zero_point_terms": "They are harmonic, from the vibrations of 17 atoms at and around the reacting bonds, with all the others held. DFT's are from central differences of 0.03 Å, which soften the turning of an X–H, so that a free H₂'s or HF's reads up to about 200i cm⁻¹. "}, "known_errors": ["This sort of step hasn't been checked against measurements. Where 17 saddles from the same search were set against experiments, mostly for small molecules on silicon and metals, r²SCAN+rVV10's energy from the gas was off by 0.38 eV on average (70% of their mean size), and too low in 16. These checks, and any counts of repeated searches, are from calculations in our DFT code, another code. The quickest 26 of 28 steps that were searched afresh in both codes had the same sort of outcome, though in one a search found only a part of the path. Their r²SCAN+rVV10 barriers and other energies differed by a mean 0.018 eV (under 2%), and by at most 0.05 eV but for two reaction energies (0.13 and 0.28 eV), whose searches probably found different products. The other 2 weren't compared.", "In a random 44 steps with a whole barrier, a harder search from another seed moved that by a mean 0.04 eV (3%), and lowered no highest saddle by over 0.05 eV, but in two it found only a barrier 0.3 or 0.5 eV (5 or 48%) higher. Of eight with a partial or stray path, it lowered one by 1.05 eV (75% of those barriers' mean). Of 11 with no barrier, it gave a saddle in one. ", "Energies are electronic ones, extrapolated to no smearing, with no zero-point, thermal or entropy terms and no spin–orbit coupling. They hold for this slab and coverage, and the slab's size wasn't varied for this case."], "doubts": ["Some of these results are doubtful; see the notes after them."], "reacting_bonds": {"mechanism_searched": "The molecule's F goes to Al. Its H goes to OH, which leaves as H₂O. The proton goes by way of NH₃, which takes it and gives up one of its own.", "site_and_mechanism": "over two atoms that aren't bonded", "bonds_to_form": ["Al85–F133", "N135–H134", "O115–H136"], "bonds_to_break": ["F133–H134", "N135–H136"], "bonds_free_to_break_or_stay": ["O115–Al89"]}, "outcome": "One saddle was found on the path. The step's largest rise is from the path's start to the products apart.", "values": [{"quantity": "barrier, for a later part of the step", "definition": "The energy of the saddle less that of the path's start.", "eV": {"r²SCAN+rVV10": 0.75, "HSE06-D3(BJ)": 0.77, "rev-vdW-DF2": 0.78, "RPBE": 0.95}}, {"quantity": "saddle's energy from the gas, for a later part of the step", "definition": "The energy of the saddle less that of the reactants apart. It's negative where the saddle lies below the gas's level.", "eV": {"r²SCAN+rVV10": -1.04, "HSE06-D3(BJ)": -0.87, "rev-vdW-DF2": -0.88, "RPBE": 0.11}}, {"quantity": "reverse barrier, for a part of the step", "definition": "The energy of the saddle less that of the path's end.", "eV": {"r²SCAN+rVV10": 0.7, "HSE06-D3(BJ)": 0.64, "rev-vdW-DF2": 0.63, "RPBE": 0.54}}, {"quantity": "largest rise", "definition": "Each method's own largest rise from one state to a later one, between the reactants and the products, among the states that it calculated. In r²SCAN+rVV10 it's from the path's start to the products apart. In r²SCAN+rVV10 its surface after the step lies 0.23 eV above the lowest product found, so a better way to the gas may need up to that much less.", "eV": {"r²SCAN+rVV10": 1.49, "HSE06-D3(BJ)": 1.4, "rev-vdW-DF2": 1.41, "RPBE": 0.95}}, {"quantity": "reaction energy", "definition": "The energy of the products apart less that of the reactants apart. It's negative where the step releases energy. The surface after was relaxed from this path's end, and may not be in its lowest form.", "eV": {"r²SCAN+rVV10": -0.29, "HSE06-D3(BJ)": -0.23, "rev-vdW-DF2": -0.25, "RPBE": -0.37}}, {"quantity": "reaction energy to the lowest product found", "definition": "The same equation's energy, to the lowest product of a separate search over sites and conformers, which a learned potential proposed and DFT relaxed. No path to that product was calculated. This case's series take this value. Its route or site: over two bonded atoms. In it Al85 is bonded to F133, N84, N73 and N76; F133 is bonded to Al85.", "eV": {"r²SCAN+rVV10": -0.52, "HSE06-D3(BJ)": -0.47, "rev-vdW-DF2": -0.49, "RPBE": -0.63}, "agreement": "The slab's 3 methods with dispersion agree on the sign, and span 0.05 eV, or 10% of r²SCAN+rVV10's value. RPBE, without dispersion, has the same sign as r²SCAN+rVV10."}, {"quantity": "reaction energy before anything leaves", "definition": "The energy of the path's end less that of the reactants apart.", "eV": {"r²SCAN+rVV10": -1.74, "HSE06-D3(BJ)": -1.51, "rev-vdW-DF2": -1.51, "RPBE": -0.42}}, {"quantity": "desorption energy of what leaves", "definition": "The energy of the products apart less that of the path's end. It includes the surface's relaxation afterwards, and no barrier to it was searched for. In r²SCAN+rVV10 its surface after the step lies 0.23 eV above the lowest product found, so a better way to the gas may need up to that much less.", "eV": {"r²SCAN+rVV10": 1.45, "HSE06-D3(BJ)": 1.28, "rev-vdW-DF2": 1.26, "RPBE": 0.05}}], "rate_constants": {"about": "log₁₀ of rates in s⁻¹ over one saddle at one site, by harmonic transition-state theory. Each takes its method's energies, and r²SCAN+rVV10's quantum vibrations of the atoms that the zero-point terms cover, with those under 50 cm⁻¹ raised to that. The spread is that of the methods with dispersion. It isn't the whole error, since tunnelling, other paths, anharmonic motion and the other atoms' entropy are left out. None is given where a barrier is too low for the theory, or from a molecule that the method binds by under 3kT. They haven't been checked against measurements, and aren't rates of growth or etching.", "tables": [{"of": "From the path's start over the saddle. The molecule can desorb instead, so this doesn't rank gases by how readily they react. That saddle is only a later part's, and an earlier one may lie higher. The products lie above this saddle, so the whole step can be far slower.", "rates": [{"celsius": 25, "log10_per_second": {"r²SCAN+rVV10": 1.3, "HSE06-D3(BJ)": 0.9, "rev-vdW-DF2": 0.7, "RPBE": -2.2}, "spread_in_decades": 0.6}, {"celsius": 250, "log10_per_second": {"r²SCAN+rVV10": 6.5, "HSE06-D3(BJ)": 6.3, "rev-vdW-DF2": 6.1, "RPBE": 4.5}, "spread_in_decades": 0.4}, {"celsius": 600, "log10_per_second": {"r²SCAN+rVV10": 9.2, "HSE06-D3(BJ)": 9.1, "rev-vdW-DF2": 9.0, "RPBE": 8.1}, "spread_in_decades": 0.2}]}, {"of": "Backwards from the path's end over the saddle. The molecule can desorb instead, so this doesn't rank gases by how readily they react. That saddle is only a later part's, and an earlier one may lie higher.", "rates": [{"celsius": 25, "log10_per_second": {"r²SCAN+rVV10": 1.0, "HSE06-D3(BJ)": 2.0, "rev-vdW-DF2": 2.1, "RPBE": null}, "spread_in_decades": 1.1}, {"celsius": 250, "log10_per_second": {"r²SCAN+rVV10": 6.0, "HSE06-D3(BJ)": 6.6, "rev-vdW-DF2": 6.7, "RPBE": null}, "spread_in_decades": 0.7}, {"celsius": 600, "log10_per_second": {"r²SCAN+rVV10": 8.7, "HSE06-D3(BJ)": 9.0, "rev-vdW-DF2": 9.1, "RPBE": null}, "spread_in_decades": 0.4}]}]}, "states": {"about": "All of these are r²SCAN+rVV10's, unless a key names another method. An atom's number is its place in the cell, and a bonded neighbour is any atom within about 1.3 times the sum of the covalent radii, which at a saddle can be a mere contact. Energies count from the surface before the step, with any arriving gas far away. An imaginary wavenumber is from DFT's curvature along a direction that the optimiser's model gave, so its size is roughly a lower limit. Stiff vibrations are the harmonic ones above 1300 cm⁻¹, of the atoms around the reacting bonds alone. A slab's gap and edges are those of the whole thin slab at its k-points, surface states and underside included, so they aren't the material's own. Where a molecule has no bound empty level, its LUMO is a state of its box. The dipole is the whole cell's, and is positive where its positive end is on top. Bader's charges are from VASP's smooth valence density, in basins that critic2 found, and in tests lay up to 0.23 e from those of our DFT code (about 6% of Si's, and 10% of H's). ", "in_order": [{"state": "the surface before the step", "is": "a minimum", "lengths_Å": {"O115–Al89": 1.77}, "stiff_vibrations_per_cm": [3671, 3797], "bonded_neighbours_Å": {"Al85": "O106 1.75, N84 1.89, N73 1.91, N76 1.91", "Al89": "O115 1.77, N79 1.89, N76 1.89, N77 1.91", "O115": "H116 0.97, Al89 1.77"}, "bader_charges_e": {"Al85": 2.42, "Al89": 2.42, "O115": -1.45}, "gap_eV": {"r²SCAN+rVV10": 3.47, "HSE06-D3(BJ)": 4.01}, "band_edges_from_the_vacuum_eV": {"r²SCAN+rVV10": {"highest_filled": -6.93, "lowest_empty": -3.46}, "HSE06-D3(BJ)": {"highest_filled": -7.56, "lowest_empty": -3.55}}, "dipole_e_Å": -1.46}, {"state": "the first arriving gas", "is": "a molecule of HF", "lengths_Å": {"F133–H134": 0.92}, "stiff_vibrations_per_cm": [4055], "bonded_neighbours_Å": {"F133": "H134 0.92", "H134": "F133 0.92"}, "bader_charges_e": {"F133": -0.77, "H134": 0.77}, "homo_lumo_gap_eV": {"r²SCAN+rVV10": 9.72, "HSE06-D3(BJ)": 10.73}}, {"state": "the second arriving gas", "is": "a molecule of NH₃", "lengths_Å": {"N135–H136": 1.01}, "stiff_vibrations_per_cm": [1663, 1665, 3449, 3570, 3574], "bonded_neighbours_Å": {"N135": "H137 1.01, H136 1.01, H138 1.01", "H136": "N135 1.01"}, "bader_charges_e": {"N135": -1.23, "H136": 0.41}, "homo_lumo_gap_eV": {"r²SCAN+rVV10": 6.21, "HSE06-D3(BJ)": 6.75}}, {"state": "the path's start", "is": "a minimum", "energy_eV": -1.78, "lengths_Å": {"Al85–F133": 3.95, "N135–H134": 1.03, "O115–H136": 1.45, "F133–H134": 1.75, "N135–H136": 1.11, "O115–Al89": 1.76}, "bonded_neighbours_Å": {"Al85": "O106 1.76, N84 1.89, N73 1.89, N76 1.90", "Al89": "O115 1.76, N79 1.89, N77 1.90, N76 1.91", "O115": "H116 0.99, Al89 1.76", "F133": "H130 1.16", "H134": "N135 1.03", "N135": "H137 1.01, H138 1.02, H134 1.03, H136 1.11", "H136": "N135 1.11"}, "bader_charges_e": {"Al85": 2.42, "Al89": 2.42, "O115": -1.47, "F133": -0.8, "H134": 0.56, "N135": -1.32, "H136": 0.59, "sum over the atoms from the gas": 0.02}, "gap_eV": {"r²SCAN+rVV10": 3.38, "HSE06-D3(BJ)": 3.97}, "dipole_e_Å": -1.14, "other_bonds_since_the_reactants": "H124–O131 and H130–F133 formed, and H124–O125 parted"}, {"state": "the saddle", "is": "a saddle", "energy_eV": -1.04, "lengths_Å": {"Al85–F133": 2.84, "N135–H134": 1.01, "O115–H136": 1.02, "F133–H134": 2.75, "N135–H136": 1.68, "O115–Al89": 1.81}, "angles_deg": {"H134–F133–Al85": 114, "F133–H134–N135": 84, "H136–N135–H134": 116, "N135–H136–O115": 157, "Al89–O115–H136": 127}, "bonded_neighbours_Å": {"Al85": "O106 1.77, N84 1.90, N76 1.91, N73 1.91", "Al89": "O115 1.81, N76 1.90, N77 1.91, N79 1.91", "O115": "H136 1.02, H116 1.05, Al89 1.81", "F133": "H130 1.22", "H134": "N135 1.01", "N135": "H134 1.01, H137 1.01, H138 1.02", "H136": "O115 1.02"}, "bader_charges_e": {"Al85": 2.43, "Al89": 2.43, "O115": -1.46, "F133": -0.82, "H134": 0.43, "N135": -1.28, "H136": 0.69}, "gap_eV": {"r²SCAN+rVV10": 3.4, "HSE06-D3(BJ)": 3.98}, "dipole_e_Å": -1.16, "other_bonds_since_the_reactants": "H124–O131 and H130–F133 formed, and H124–O125 parted"}, {"state": "the path's end", "is": "a minimum", "energy_eV": -1.74, "lengths_Å": {"Al85–F133": 2.13, "N135–H134": 1.01, "O115–H136": 1.0, "F133–H134": 3.71, "N135–H136": 1.79, "O115–Al89": 1.85}, "bonded_neighbours_Å": {"Al85": "O106 1.80, N76 1.92, N73 1.92, N84 1.95, F133 2.13", "Al89": "O115 1.85, N76 1.91, N77 1.91, N79 1.95, F133 2.07", "O115": "H136 1.00, H116 1.06, Al89 1.85", "F133": "Al86 1.98, Al89 2.07, Al85 2.13", "H134": "N135 1.01", "N135": "H134 1.01, H137 1.02, H138 1.03", "H136": "O115 1.00"}, "bader_charges_e": {"Al85": 2.45, "Al89": 2.45, "O115": -1.44, "F133": -0.92, "H134": 0.41, "N135": -1.29, "H136": 0.67}, "gap_eV": {"r²SCAN+rVV10": 3.51, "HSE06-D3(BJ)": 3.99}, "dipole_e_Å": -0.84, "other_bonds_since_the_reactants": "Al86–F133, Al89–F133 and H124–O131 formed, and H124–O125 parted"}, {"state": "the surface after the step", "is": "a minimum", "lengths_Å": {"Al85–F133": 3.33}, "stiff_vibrations_per_cm": [3779], "bonded_neighbours_Å": {"Al85": "O106 1.77, N84 1.89, N76 1.90, N73 1.91", "Al89": "F133 1.71, N79 1.89, N76 1.89, N77 1.90", "F133": "Al89 1.71"}, "bader_charges_e": {"Al85": 2.43, "Al89": 2.43, "F133": -0.87}, "gap_eV": {"r²SCAN+rVV10": 3.26, "HSE06-D3(BJ)": 3.95}, "band_edges_from_the_vacuum_eV": {"r²SCAN+rVV10": {"highest_filled": -6.78, "lowest_empty": -3.52}, "HSE06-D3(BJ)": {"highest_filled": -7.57, "lowest_empty": -3.62}}, "dipole_e_Å": -1.49, "other_bonds_since_the_reactants": "Al89–F133 and H124–O131 formed, and H124–O125 parted"}, {"state": "the first leaving gas", "is": "a molecule of H₂O", "lengths_Å": {"O115–H136": 0.96}, "stiff_vibrations_per_cm": [1637, 3783, 3887], "bonded_neighbours_Å": {"O115": "H116 0.96, H136 0.96", "H136": "O115 0.96"}, "bader_charges_e": {"O115": -1.23, "H136": 0.62}, "homo_lumo_gap_eV": {"r²SCAN+rVV10": 7.2, "HSE06-D3(BJ)": 7.96}}, {"state": "the second leaving gas", "is": "a molecule of NH₃", "lengths_Å": {"N135–H134": 1.01}, "stiff_vibrations_per_cm": [1662, 1665, 3447, 3569, 3570], "bonded_neighbours_Å": {"H134": "N135 1.01", "N135": "H138 1.01, H137 1.01, H134 1.01"}, "bader_charges_e": {"H134": 0.41, "N135": -1.22}, "homo_lumo_gap_eV": {"r²SCAN+rVV10": 6.21, "HSE06-D3(BJ)": 6.76}}]}, "structures": {"about": "Positions in Å of the reacting groups and the atoms that hold them, with the vacuum along +z. The minima and saddles are r²SCAN+rVV10's. The slab is periodic in its plane, so two bonded atoms may be printed a cell apart."}, "notes_on_the_results": {"doubts": ["The slab is undoped, so the field of the crystal's spontaneous polarisation isn't screened by carriers. Its lowest empty level lies at its back, which narrows its gap and can take an adsorbate's electron.", "At the path's start F133–H134 parted already. No saddle was located for that, and one may lie higher.", "By the path's start, H124–O125 parted too. The equation doesn't show that, and the energies include it.", "One of the potential's lowest adsorbed complexes reacted as DFT relaxed it, by this step or another, so there may be a way with no barrier."]}, "run_times": ["search for the step's paths with the learned potential PET-MAD and D3(BJ) (138 atoms): 7,650 s on 16 vCPUs (AMD EPYC).", "starts for a second search with the learned potential PET-MAD and D3(BJ) (138 atoms): 573 s on 8 vCPUs (AMD EPYC).", "searches for saddles and their ends with a learned potential, and not DFT (138 atoms): 95 s on one shared H100.", "single points on a second search's paths with the learned potential PET-MAD and D3(BJ) (138 atoms): 208 s on 4 vCPUs (AMD EPYC).", "r²SCAN+rVV10 relaxation in VASP, with the learned potential PET-MAD choosing the steps, 13 runs (131 to 138 atoms): 254 to 712 s each on 32 vCPUs (AMD EPYC, Intel Xeon).", "r²SCAN+rVV10 single point in VASP, after a rough start in RPBE, 16 runs (131 to 138 atoms): 161 to 483 s each on 32 vCPUs (AMD EPYC, Intel Xeon).", "r²SCAN+rVV10 relaxation of a molecule in VASP, with the learned potential PET-MAD choosing the steps, 5 runs (2 to 4 atoms): 61 to 112 s each on 8 vCPUs (AMD EPYC, Intel Xeon).", "r²SCAN+rVV10 single point of a molecule in VASP, after a rough start in RPBE, 5 runs (2 to 4 atoms): 91 to 102 s each on 8 vCPUs (AMD EPYC).", "r²SCAN+rVV10 search for saddles and their ends in VASP, with the learned potential PET-MAD choosing the steps (138 atoms): 6,005 s on 32 vCPUs (AMD EPYC).", "search for the lowest product with the learned potential PET-MAD and D3(BJ), 2 runs (134 to 138 atoms): 383 to 407 s each on 16 vCPUs (Intel Xeon).", "first guesses at the step's saddles with the learned potential PET-MAD and D3(BJ) (134 atoms): 317 s on 16 vCPUs (Intel Xeon).", "relaxations with a learned potential, and not DFT (131 atoms): 30 s on one shared H100.", "checks of the proposed structures with the learned potential PET-MAD and D3(BJ) (134 atoms): 41 s on 8 vCPUs (Intel Xeon).", "relaxations with the learned potential PET-MAD and D3(BJ) (131 atoms): 62 s on 8 vCPUs (AMD EPYC).", "rev-vdW-DF2 single point in VASP, after a rough start in RPBE, 6 runs (131 to 138 atoms): 129 to 255 s each on 16 vCPUs (AMD EPYC).", "RPBE single point in VASP, after a rough start in RPBE, 6 runs (131 to 138 atoms): 135 to 216 s each on 16 vCPUs (AMD EPYC, Intel Xeon).", "HSE06-D3(BJ) single point in VASP, after a rough start in RPBE, 6 runs (131 to 138 atoms): 364 to 590 s each on 32 vCPUs (AMD EPYC, Intel Xeon).", "rev-vdW-DF2 single point of a molecule in VASP, after a rough start in RPBE, 4 runs (2 to 4 atoms): 33 to 49 s each on 8 vCPUs (AMD EPYC).", "RPBE single point of a molecule in VASP, after a rough start in RPBE, 4 runs (2 to 4 atoms): 18 to 21 s each on 8 vCPUs (AMD EPYC).", "HSE06-D3(BJ) single point of a molecule in VASP, after a rough start in RPBE, 4 runs (2 to 4 atoms): 25 to 41 s each on 8 vCPUs (AMD EPYC).", "r²SCAN+rVV10 force constants by finite differences in VASP, 5 runs (131 to 138 atoms): 3,501 to 13,650 s each on 32 vCPUs (AMD EPYC, Intel Xeon).", "r²SCAN+rVV10 force constants by finite differences in VASP, 4 runs (2 to 4 atoms): 263 to 481 s each on 8 vCPUs (AMD EPYC)."]}